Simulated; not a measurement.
{"formula": "C6H10Cl4N2Pt", "space_group": "P2_1/c", "property": "spin–orbit splittings at the band edges", "method": {"name": "r²SCAN with spin–orbit coupling", "program": "dft", "known_error": "In our tests on 11 semiconductors with no atom heavier than tellurium, r²SCAN's split-off energies were typically 5% under the measured ones (in Carrier and Wei, arXiv:cond-mat/0403409), while its gaps are usually too narrow, and its spin splittings have had only one test against measurement (Sakano et al., arXiv:1205.3005)."}, "notes": ["The bands, and so the gap, were made self-consistent with spin–orbit coupling, with no atom moved.", "The crystal has an inversion, which with time reversal keeps every level twofold, so no band's spins are split.", "Coordinates of k are in the reciprocal axes of the conventional cell.", "The remaining notes are on the crystal's structure and ground state.", "In a crystal of molecules, the gap in r²SCAN+rVV10 was typically 35 to 45% narrower than by G₀W₀ in our tests."], "structure": {"cell": {"a": 5.959, "b": 8.776, "c": 11.675, "beta": 103.88}, "sites": [["N", "4e", 0.2687, 0.0354, 0.1303], ["H", "4e", 0.2085, 0.0117, 0.5278], ["H", "4e", 0.2444, 0.1307, 0.6525], ["H", "4e", 0.255, 0.6407, 0.2157], ["H", "4e", 0.4675, 0.6832, 0.1381], ["H", "4e", 0.4782, 0.1008, 0.5849], ["Pt", "2a", 0, 0, 0], ["C", "4e", 0.3303, 0.0476, 0.6085], ["C", "4e", 0.4016, 0.5932, 0.1864], ["C", "4e", 0.4183, 0.0608, 0.2101], ["Cl", "4e", 0.1427, 0.1678, 0.879], ["Cl", "4e", 0.188, 0.7984, 0.9324]], "relaxed_in": "r²SCAN+rVV10", "starting_structure": "a measured one from the Crystallography Open Database"}, "values": {"r²SCAN_gap_without_the_coupling_eV": 2.45, "r²SCAN_gap_with_the_coupling_eV": 2.42, "valence_top_at": "zone-boundary point k = (0.5, 0, 0)", "conduction_bottom_at": "near k = (0.17, 0.33, 0.33)", "valence_spin_splitting_meV": 0, "valence_spin_splitting_coefficient_α_eV_Å": 0, "conduction_spin_splitting_meV": 0, "conduction_spin_splitting_coefficient_α_eV_Å": 0}, "ground_state": {"method": "r²SCAN+rVV10", "program": "dft", "energy_above_hull_meV_per_atom": 264, "magnetic_order": "none"}, "notes_on_the_results": {"notes": ["Without the coupling, neither edge is a threefold level that lies clear of the other bands, so no split-off energy is given."]}, "run_times": {"this_property": ["r²SCAN single point (46 atoms, 16 k-points): 29 s on 4 vCPUs (Intel Xeon).", "r²SCAN single point (46 atoms, 84 k-points): 11 s on 16 vCPUs (Intel Xeon).", "r²SCAN single point with band energies, 3 runs (46 atoms, 16 k-points): from 7 s (bands at 10 k-points) to 25 s (bands at 38 k-points) on 16 vCPUs (Intel Xeon), summing to 52 s.", "r²SCAN+SOC single point with band energies (46 atoms, 16 k-points, with a search for the band edges over many further k-points): 30 s on 16 vCPUs (Intel Xeon).", "Together these used 27 vCPU-minutes."]}}